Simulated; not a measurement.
{"formula": "Nb4FeSi3", "space_group": "I4/mcm", "property": "magnetic ground state among collinear orders", "method": {"name": "r²SCAN", "program": "dft", "known_error": "On metals of V to Ni other than oxides and halides in our tests, it told rightly whether a magnet has a net moment or is an antiferromagnet in 82 of 96, made strong magnets' net moments 14% too large on average, and gave moments to 13 of 22 that have no magnetic order. Its competing phases and elements may have used any of our builds. Put on one zero, their energies agreed within 0.13 meV per atom in nine of ten, but about one magnetic run in fifty ended in another state."}, "notes": ["The moments are spins alone, and a site's is that within a sphere whose radius is about 0.4 of its atom's shortest bond.", "Moments that are too large can reverse the polarisation's sign, as they do in iron.", "r²SCAN puts the magnetic metals Cr, Fe and Co too low in energy beside many of their compounds, so one that has been made can seem unstable, most of all where that element is among its competing phases.", "In our tests r²SCAN made most magnetic metals' net moments too large, a few by over half. A weak moment can be several times too large, and even a large one may not be real."], "caution": "Some of these results are doubtful; see the notes after them.", "structure": {"cell": {"a": 9.922, "c": 4.906}, "sites": [["Nb", "16k", 0.083, 0.2174, 0], ["Fe", "4b", 0, 0.5, 0.25], ["Si", "4a", 0, 0, 0.25], ["Si", "8h", 0.1518, 0.6518, 0]], "relaxed_in": "r²SCAN", "starting_structure": "a calculated one from the Alexandria database"}, "values": {"magnetic_order": "ferromagnetic", "kind_of_order_is_decided_in_this_method": true, "net_moment_μB_per_formula_unit": 2.47, "magnetisation_T": 0.24, "site_moments_μB": {"Fe": 2.64}, "spin_polarisation_at_fermi_level_percent": -25, "list_of_orders": [{"order": "parallel spins", "energy_meV_per_magnetic_atom": 0}, {"order": "spins opposed in none of the Fe–Fe pairs at 2.45 Å and 1/4 at 7.02 Å", "energy_meV_per_magnetic_atom": 6.8}, {"order": "spins opposed in none of the Fe–Fe pairs at 2.45 Å and half at 7.02 Å", "energy_meV_per_magnetic_atom": 15.7}, {"order": "spins opposed in none of the Fe–Fe pairs at 2.45 Å and all at 7.02 Å", "energy_meV_per_magnetic_atom": 31}, {"order": "spins opposed in all of the Fe–Fe pairs at 2.45 Å and half at 7.02 Å", "energy_meV_per_magnetic_atom": 463}]}, "ground_state": {"method": "r²SCAN", "program": "dft", "energy_above_hull_meV_per_atom": 29}, "notes_on_the_results": {"notes": ["By their coarse meshes of k-points, the list's energies can be several meV off.", "The polarisation is averaged over about 0.1 eV, and is negative since it favours the minority spin.", "This is the lowest state found from nine collinear starts. The list's distances and energies, per Fe, are from rougher runs with fewer k-points, on the structure relaxed from parallel spins. With the two compared states relaxed and with the full k-points, the best other state of short period (spins opposed in none of the pairs at 2.45 Å and half at 7.02 Å) lies 14.8 meV per Fe higher. An order that turns over less often, as with two layers up and two down, or unevenly, as with one spin in four, lies closer to parallel spins, at +8.8 meV per Fe with the full k-points, but isn't counted as the best other state. The list leaves out further states, from +174 up."]}}